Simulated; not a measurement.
{"formula": "SrCaSn", "space_group": "P2_1/m", "property": "effective masses", "method": {"name": "r²SCAN without spin–orbit coupling or phonons, as the bare bands' conductivity masses, averaged over each edge's carriers at 300 K", "program": "The DFT code and BoltzTraP2 26.3.1", "known_error": "In our tests against HSE06 with spin–orbit coupling, r²SCAN's mean masses were 8% off for the electrons of 12 semiconductors and 13% off for the holes of nine, which were mostly too light."}, "notes": ["A carrier's mass is the harmonic mean over directions.", "The distance to the next band is the least at one k-point, among the states within 0.1 eV of the edge.", "Spin–orbit coupling on its heavy atoms can change the masses markedly.", "Coordinates of k are in the reciprocal axes of the conventional cell."], "caution": "Some of these results are doubtful; see the notes after them.", "values": {"electron_mass_mₑ": 0.26, "electron_masses_by_direction_mₑ": {"along b": 0.11, "along a": 0.7, "along c": 1.0}, "electron_density_of_states_mass_mₑ": 0.41, "effective_density_of_conduction_states_at_300_K_per_cm3": 6.5e+18, "conduction_bottom_at": "Γ", "distance_to_the_next_conduction_band_eV": 0.31, "hole_mass_mₑ": 0.86, "hole_masses_by_direction_mₑ": {"along b": 0.46, "at 2° from a": 0.87, "at 2° from the normal to the ab plane": 5.9}, "hole_density_of_states_mass_mₑ": 2.1, "effective_density_of_valence_states_at_300_K_per_cm3": 7.4e+19, "valence_top_at": "Γ", "distance_to_the_next_valence_band_eV": 0.03}, "structure": {"cell": {"a": 8.469, "b": 5.111, "c": 14.645, "beta": 89.95}, "sites": [["Sr", "2e", 0.0098, 0.25, 0.2042], ["Sr", "2e", 0.524, 0.25, 0.1215], ["Sr", "2e", 0.6435, 0.25, 0.4134], ["Ca", "2e", 0.0161, 0.25, 0.5912], ["Ca", "2e", 0.1521, 0.25, 0.9567], ["Ca", "2e", 0.6451, 0.25, 0.7125], ["Sn", "2e", 0.2288, 0.25, 0.4079], ["Sn", "2e", 0.2747, 0.25, 0.7476], ["Sn", "2e", 0.7668, 0.25, 0.9236]], "relaxed_in": "r²SCAN", "starting_structure": "a calculated one from the Alexandria database"}, "ground_state": {"method": "r²SCAN", "program": "dft", "energy_above_hull_meV_per_atom": 19, "magnetic_order": "none"}, "notes_on_the_results": {"notes": ["With spin–orbit coupling the valence top is at a point near k = (0, 0.04, 0.5), so the holes' masses may differ from these.", "The remaining notes are on the crystal's structure and ground state.", "The crystal lies 19 meV per atom above another structure of this formula, a measured one (COD 1528699) in space group Pnma.", "At its size, the gap in r²SCAN is typically 20 to 40% too narrow, by our tests, and can be under half the real one."]}, "run_times": {"this_property": ["r²SCAN single point with band energies, 6 runs (18 atoms, 40 k-points): from 10 s (bands at 33 k-points) to 54 s (bands at 320 k-points) on 16 vCPUs (AMD EPYC), summing to 3.6 min.", "r²SCAN single point with band energies (18 atoms, 40 k-points, bands at 1 k-point): 24 s on 4 vCPUs (AMD EPYC).", "BoltzTraP2, band interpolation and Boltzmann transport (18 atoms, 11 bands, 706 irreducible k-points): 20 s on 4 vCPUs (AMD EPYC).", "Together these used 60 vCPU-minutes."]}}